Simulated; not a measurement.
{"formula": "NiPdAs", "space_group": "P-62m", "property": "phonon-limited electrical resistivity", "method": {"name": "Harmonic phonons and their coupling to the electrons by linear response in r²SCAN, without spin–orbit coupling, and then the Boltzmann equation, whose result our own script scales to the converged plasma energy", "program": "dft", "known_error": "In our tests it gave 0.35 to 1.6 times the measured resistivities of 37 compounds, and typically 0.85 times."}, "notes": ["The mesh of phonons stands for a supercell 11 Å wide. The electrons' smearing of 0.4 eV, with which the phonons were calculated, can hide a weak charge-density wave. For the sums over the Fermi surface, the phonons and their coupling were interpolated onto a much denser mesh.", "The resistivity that is given without an axis is the inverse of the conductivity's mean over directions, the mean free path is a mean too, and the plasma energy a root mean square.", "In our tests on 20 superconductors, λ in r²SCAN was typically 1.5 times the value inferred from experiment.", "The remaining notes are on the crystal's structure and ground state.", "A real form can lie above another if it is made at high pressure or temperature. DFT can also misrank two forms, as r²SCAN puts rutile above anatase, and hcp Co above bcc."], "caution": "Some of these results are doubtful; see the notes after them.", "values": {"resistivity_300K_microohm_cm": 39, "resistivity_by_axis_300K_microohm_cm": {"a": 40, "c": 37}, "resistivity_rise_300K_percent_per_K": 0.35, "resistivity_77K_microohm_cm": 7.7, "resistivity_of_8nm_wire_along_best_of_three_axes_300K_microohm_cm": 53, "current_weighted_mean_free_path_300K_nm": 3.8, "drude_lifetime_300K_fs": 7.8, "electronic_thermal_conductivity_by_wiedemann_franz_300K_W_per_m_K": 19, "plasma_energy_eV": 4.0, "plasma_energy_by_axis_eV": {"a": 4.0, "c": 4.2}, "root_mean_square_fermi_speed_1e6_m_per_s": 0.37, "states_of_both_spins_at_fermi_level_per_eV_per_atom": 0.63, "electron_phonon_coupling_lambda": 0.51, "transport_electron_phonon_coupling": 0.56, "phonon_energy_below_which_half_of_the_transport_coupling_lies_meV": 11, "phonon_energy_below_which_half_of_the_resistivity_at_77K_lies_meV": 9.4}, "structure": {"cell": {"a": 6.176, "c": 3.753}, "sites": [["Ni", "3f", 0.2492, 0, 0], ["Pd", "3g", 0.5884, 0, 0.5], ["As", "1b", 0, 0, 0.5], ["As", "2c", "1/3", "2/3", 0]], "relaxed_in": "r²SCAN", "starting_structure": "a calculated one from the Materials Project"}, "ground_state": {"method": "r²SCAN", "program": "dft", "energy_above_hull_meV_per_atom": 27, "magnetic_order": "none"}, "notes_on_the_results": {"notes": ["In μΩ cm, the resistivity is 1207 times the transport coupling, λ_tr, over the square of the plasma energy in eV, times 0.98 for how fully 300 K excites the phonons, and times 0.95 for the rest: the current favours the states that scatter least, and the bands change within kT of the Fermi level. The rise with temperature and the value at 77 K are by Ziman's formula, which at 77 K lay 10 to 80% above the full Boltzmann equation in our tests.", "The wire is a square one along c, the best of three directions at right angles, whose walls scatter every electron diffusely. Wires in other directions may differ: in our two tests on cubic metals, they gave up to 7% more in NiAl, and about twice as much in ReO₃.", "The mean free path isn't scaled to the converged plasma energy, and its convergence with the mesh for the Fermi surface wasn't checked. With an eighth of the points on the mesh for the Fermi surface, the resistivity comes out 2% lower, and the wire's differs by 1%. The full mesh's density of states is within 3% of the converged one. The phonons' own mesh wasn't refined. At q = (0, 0, 0.5) and q = (0.5, 0, 0.5) in the reciprocal axes of the cell that is given, where a distortion would double the primitive cell, the phonons are merely interpolated, so an instability there could be missed.", "The remaining notes are on the crystal's structure and ground state.", "The crystal lies 27 meV per atom above another structure of this formula, one built by analogy with a form of NiPdTe, in space group Pnma."]}, "run_times": {"this_property": ["r²SCAN single point, 2 runs (9 atoms): 6 s (96 k-points) and 14 s (832 k-points) on 4 vCPUs (AMD EPYC).", "r²SCAN relaxation (9 atoms, 360 k-points, 2 steps): 11 s on 4 vCPUs (AMD EPYC).", "r²SCAN DFPT electron–phonon coupling with its ground state, Boltzmann resistivity and Eliashberg equations (9 atoms, 324 k-points, 12-point q-mesh, 6,144-point fine k- and q-mesh): 25 min on 60 vCPUs (AMD EPYC).", "Together these used 25 vCPU-hours."]}}